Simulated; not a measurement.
{"formula": "C5H5CoN5O3", "space_group": "P-1", "property": "refractive index and optical absorption", "method": {"name": "r²SCAN+rVV10 by independent particles, moved to HSE06's gap, without excitons, local fields, phonons or spin–orbit coupling", "program": "dft", "known_error": "We have no test on magnets, and in our tests on 54 other crystals with direct gaps over 1.2 eV, it missed the refractive index measured below the gap by 3% on average."}, "notes": ["The onsets share the error of HSE06's gap. In our tests on 44 magnetic insulators of 3d metals, HSE06 missed the measured gap, mostly an edge of absorption, by 0.7 eV on average, and was usually too wide.", "The remaining notes are on the crystal's structure and ground state.", "r²SCAN makes azides too stable beside N₂. So an azide can seem stable though the real one would release energy by giving off N₂.", "Without a U, the gap in r²SCAN+rVV10 of a compound with moments on an open d shell can be several times too narrow.", "r²SCAN+rVV10 can choose the wrong magnetic order, or give one to a crystal that really has none."], "caution": "Some of these results are doubtful; see the notes after them.", "values": {"refractive_index_at_long_wavelengths": 1.91, "electronic_permittivity": 3.64, "refractive_index_at_589_nm": 2.01, "refractive_index_at_589_nm_by_polarisation": {"at 31° from c": 1.62, "at 34° from a": 2.06, "at 47° from b": 2.29}, "birefringence_at_long_wavelengths": 0.586, "birefringence_at_589_nm": 0.672, "abbe_number": null, "onset_of_direct_absorption_at_1_per_μm_eV": 2.71, "onset_above_band_gap_eV": 0.02, "onset_of_direct_absorption_at_10_per_μm_eV": 2.99, "direct_absorption_at_589_nm_per_μm": 0, "efficiency_of_an_ideal_solar_cell_0.5_μm_thick_by_direct_absorption_percent": 8.5}, "structure": {"cell": {"a": 6.96, "b": 6.993, "c": 7.957, "alpha": 105.83, "beta": 95.57, "gamma": 101.64}, "sites": [["Co", "2i", 0.0613, 0.0427, 0.2179], ["C", "2i", 0.2697, 0.7711, 0.3375], ["C", "2i", 0.3022, 0.8096, 0.7923], ["C", "2i", 0.3792, 0.1054, 0.7169], ["C", "2i", 0.4247, 0.9108, 0.279], ["C", "2i", 0.4985, 0.797, 0.8017], ["O", "2i", 0.097, 0.8083, 0.3266], ["O", "2i", 0.1374, 0.292, 0.4456], ["O", "2i", 0.3196, 0.6396, 0.3979], ["N", "2i", 0.0551, 0.1992, 0.03], ["N", "2i", 0.1577, 0.3503, 0.0129], ["N", "2i", 0.2425, 0.9667, 0.7564], ["N", "2i", 0.2539, 0.4926, 0.9902], ["N", "2i", 0.3639, 0.0603, 0.23], ["H", "2i", 0.0489, 0.2922, 0.5344], ["H", "2i", 0.1934, 0.4313, 0.44], ["H", "2i", 0.1919, 0.6939, 0.8193], ["H", "2i", 0.333, 0.2285, 0.6787], ["H", "2i", 0.4575, 0.3303, 0.1662]], "relaxed_in": "r²SCAN+rVV10", "starting_structure": "a measured one from the Crystallography Open Database"}, "ground_state": {"method": "r²SCAN+rVV10", "program": "dft", "energy_above_hull_meV_per_atom": 248, "magnetic_order": "antiferromagnetic"}, "notes_on_the_results": {"notes": ["Every transition is moved up by 1.36 eV, which makes the least direct gap 2.69 eV, as in HSE06. That is also its band gap.", "The transition across r²SCAN+rVV10's least direct gap is forbidden or nearly so: its Kane energy 2|p|²/m is under 0.01 eV. The first transition at that point whose mean Kane energy is 1 eV or more lies 2.38 eV higher.", "Some polarisation reaches 1 per μm at 2.69 eV, and at 3.04 eV all of them do, a spread of 0.34 eV. The first polarisation lies at 42° from b and the last at 34° from c, 84° apart.", "Up to 10 eV, the mean ε₂, smoothed, has 6 peaks, of which the lowest in energy and the most prominent are 2.0 at 3.1 eV, 2.8 at 5.3 eV, 5.1 at 6.0 eV and 2.8 at 7.3 eV.", "The mean index rises by 0.1337 from 656 to 486 nm, for an Abbe number of 7.5, which doesn't count, since the crystal absorbs at or near those wavelengths.", "Sunlight (AM1.5G) offers 4.1 mA/cm² above the band gap of 2.69 eV, of which a film 500 nm thick on a mirror, with no reflection at its front, absorbs 3.9. With only the radiative loss of a perfect absorber with that gap, a film's efficiency would be 8.5%. That is as uncertain as the absorption near the edge.", "The shift exceeds the gap that it corrects, so the strength of the absorption near the edge is uncertain. Where that absorption is strong, the index is uncertain too, even at long wavelengths. In a magnet one shift for all transitions is crude, and those within an ion's own shell, which colour many such crystals, are missing. Local fields would lower the index and the absorption most for light polarised perpendicular to its chains."]}, "run_times": {"this_property": ["HSE06 single point with band energies (76 atoms, 12 k-points, bands at 6 k-points, spin-polarised): 1.7 min on 32 vCPUs (AMD EPYC).", "r²SCAN+rVV10 single point with independent-particle optics, 2 runs (76 atoms, 60 k-points, spin-polarised): 3.0 min (1 k-point for the optics, 110 empty bands) and 84 min (198 empty bands) on 16 vCPUs (AMD EPYC).", "Together these used 24 vCPU-hours."]}}